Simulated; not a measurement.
{"material": "amorphous Ge₀.₉La₀.₁O₁.₄₂N₀.₃₅ on Si₃Ge", "family": "amorphous insulators on silicon, germanium and other cubic channels", "design": {"channel": "Si3Ge", "host": "Ge", "guest": "La", "share": 0.1, "nitrogen": 0.2}, "what": "one periodic stack of amorphous Ge₀.₉La₀.₁O₁.₄₂N₀.₃₅ and Si₃Ge(001), with two interfaces", "formula": "La5Ge66N19O79Si64", "method": "A stack is periodic, with two abrupt interfaces on Si₃Ge(001), and has no native oxide, interlayer, hydrogen or fixed charge. The insulator has just enough extra anions to take the electrons of the faces' cut bonds. The channel is an unstrained, ordered cell of eight atoms, and not a random alloy. The insulator was melted and quenched between the faces by the learned potential PET-MAD, with every mass set to 25 u, under restraints that keep the channel whole, its back bonds free of anions, the anions apart and the film unpolarised. Then r²SCAN relaxed it for up to about eight steps at one k-point, with the channel's inner planes held, and lined up the two sides by the potentials at their atoms. The insulator's edges are medians over 6 cells of the glass alone, which PET-MAD quenched and r²SCAN relaxed. They are from PBE0 with 1/ε∞ of exact exchange, in one snapshot of PET-MAD's zero-point and 300 K vibrations. The channel's edges are HSE06's at r²SCAN's lattice, with the valence edge raised as spin–orbit coupling raises r²SCAN's. The code is our DFT code, but for the channel's lattice and spin–orbit shift and the glass's ε∞, which are VASP's.", "check_against_measurements": {"summary": "This method failed its check, against internal photoemission from one group on 12 channels and photoemission from seven groups on silicon. Between channels, a change in the insulator's conduction edge over the channel's valence edge was 0.68 eV off (root mean square), where 0.5 was allowed and predicting no change gives 0.70. A change of insulator was 0.69 eV off for electrons, against 0.64, and 0.87 for holes, against 0.92. Without silica, both were about twice as far off as predicting no change. Against internal photoemission, the conduction edges of insulators other than silica lay 0.5 eV too low on silicon, on average, and 0.5 eV too high on germanium. Barriers for holes were 0.7 eV too high on average, and Al₂O₃'s and HfO₂'s on silicon 0.9 to 2.3 eV too high. Nine of the alloy channels weren't compared, SiGe among them. The channel's gap, which the barrier for electrons subtracts, is unchecked, as are the density, the permittivity and the bonds.", "properties": {}}, "caveats": ["The potential feels no long-range field, and it sets where the ions near the interface end up, and so the interface's dipole. Melting eight pairs again in r²SCAN moved their mean barriers by up to 0.7 eV, and the standard errors leave that out.", "A stack has a gap if r²SCAN gives it over 0.3 eV at its one k-point. The others are averaged in, and the mean is unsound if they are the majority.", "By our own rule, a cell is partly crystallised if its cations' strongest Bragg peak is over half a perfect crystal's. Glassy ones have 0.15 to 0.4 of it, and some lie between.", "The hybrid's gaps of these glasses can miss those of real films by about 2 eV either way. Silica's is 9.9 eV against a measured 8.9 (Afanas'ev and Stesmans, 2000)."], "this_stack": {"electron_barrier_ev": null, "hole_barrier_ev": null, "r2scan_gap_at_one_k_point_ev": 0.146}, "mean_of_all_stacks": {"electron_barrier_ev": null, "hole_barrier_ev": null, "percent_with_a_gap": 10.0}, "partly_crystallised": false, "strongest_bragg_peak_of_the_cations": 0.177, "mean_atom_of_the_channel_faces": {"bonds_to_insulator_anions": 2.375, "bonds_to_insulator_cations": 0.062, "bonds_along_the_face": 0.0, "share_with_under_four_bonds": 0.0}, "largest_force_left_ev_angstrom": 0.138, "quench_ps": 14.7, "structure_from_learned_potential": {"lattice_angstrom": [[10.99, 0.0, 0.0], [0.0, 10.99, 0.0], [0.0, 0.0, 32.588]], "sites_fractional": [["Si", 0.9602, 0.958, 0.4258], ["Si", 0.2639, 0.2939, 0.4206], ["Si", 0.0226, 0.5369, 0.4279], ["Si", 0.3468, 0.8068, 0.4449], ["Si", 0.4835, 0.0581, 0.4376], ["Si", 0.7153, 0.2306, 0.4226], ["Si", 0.4629, 0.4909, 0.4105], ["Si", 0.7475, 0.7696, 0.4508], ["Ge", 0.1078, 0.3865, 0.3809], ["Si", 0.3692, 0.1394, 0.3825], ["Ge", 0.1181, 0.8656, 0.3825], ["Si", 0.3585, 0.6578, 0.3834], ["Ge", 0.6102, 0.3661, 0.3759], ["Si", 0.8674, 0.116, 0.3834], ["Ge", 0.6819, 0.8025, 0.3805], ["Si", 0.8681, 0.6397, 0.3776], ["Si", 0.9937, 0.2445, 0.3395], ["Ge", 0.2467, 0.0004, 0.3405], ["Si", 0.0005, 0.7482, 0.3355], ["Ge", 0.2468, 0.5092, 0.3391], ["Si", 0.4921, 0.242, 0.3348], ["Ge", 0.7475, 0.9906, 0.3396], ["Si", 0.5027, 0.7456, 0.339], ["Ge", 0.7507, 0.4976, 0.3376], ["Si", 0.1236, 0.1264, 0.2951], ["Si", 0.3764, 0.3736, 0.2951], ["Si", 0.1236, 0.6264, 0.2951], ["Si", 0.3764, 0.8736, 0.2951], ["Si", 0.6236, 0.1264, 0.2951], ["Si", 0.8764, 0.3736, 0.2951], ["Si", 0.6236, 0.6264, 0.2951], ["Si", 0.8764, 0.8736, 0.2951], ["Si", 0.9986, 0.0014, 0.2539], ["Si", 0.2514, 0.2486, 0.2539], ["Si", 0.9986, 0.5014, 0.2539], ["Si", 0.2514, 0.7486, 0.2539], ["Si", 0.4986, 0.0014, 0.2539], ["Si", 0.7514, 0.2486, 0.2539], ["Si", 0.4986, 0.5014, 0.2539], ["Si", 0.7514, 0.7486, 0.2539], ["Ge", 0.1236, 0.3736, 0.2117], ["Si", 0.3764, 0.1264, 0.2117], ["Ge", 0.1236, 0.8736, 0.2117], ["Si", 0.3764, 0.6264, 0.2117], ["Ge", 0.6236, 0.3736, 0.2117], ["Si", 0.8764, 0.1264, 0.2117], ["Ge", 0.6236, 0.8736, 0.2117], ["Si", 0.8764, 0.6264, 0.2117], ["Si", 0.9986, 0.2486, 0.1686], ["Ge", 0.2514, 0.0014, 0.1686], ["Si", 0.9986, 0.7486, 0.1686], ["Ge", 0.2514, 0.5014, 0.1686], ["Si", 0.4986, 0.2486, 0.1686], ["Ge", 0.7514, 0.0014, 0.1686], ["Si", 0.4986, 0.7486, 0.1686], ["Ge", 0.7514, 0.5014, 0.1686], ["Si", 0.1236, 0.1264, 0.1265], ["Si", 0.3764, 0.3736, 0.1265], ["Si", 0.1236, 0.6264, 0.1265], ["Si", 0.3764, 0.8736, 0.1265], ["Si", 0.6236, 0.1264, 0.1265], ["Si", 0.8764, 0.3736, 0.1265], ["Si", 0.6236, 0.6264, 0.1265], ["Si", 0.8764, 0.8736, 0.1265], ["Si", 0.0015, 0.0026, 0.0845], ["Si", 0.2546, 0.2427, 0.0813], ["Si", 0.004, 0.4953, 0.0828], ["Si", 0.2526, 0.7509, 0.0878], ["Si", 0.4967, 0.0061, 0.0864], ["Si", 0.7516, 0.2513, 0.0851], ["Si", 0.5035, 0.4941, 0.0857], ["Si", 0.7553, 0.7451, 0.0872], ["Ge", 0.1223, 0.362, 0.0363], ["Si", 0.4021, 0.138, 0.0395], ["Ge", 0.147, 0.8861, 0.044], ["Si", 0.3831, 0.6287, 0.0499], ["Ge", 0.6172, 0.3671, 0.0395], ["Si", 0.9044, 0.1558, 0.0465], ["Ge", 0.6354, 0.8825, 0.05], ["Si", 0.8714, 0.6209, 0.0429], ["Si", 0.9928, 0.3088, 0.9766], ["Ge", 0.3117, 0.9747, 0.9977], ["Si", 0.0679, 0.7559, 0.9949], ["Ge", 0.2489, 0.5234, 0.0042], ["Si", 0.5637, 0.2433, 0.9799], ["Ge", 0.7562, 0.0351, 0.0147], ["Si", 0.5047, 0.7596, 0.0123], ["Ge", 0.7636, 0.4843, 0.9972], ["O", 0.112, 0.0698, 0.7316], ["Ge", 0.1921, 0.9145, 0.5201], ["Ge", 0.3481, 0.5602, 0.9125], ["Ge", 0.3973, 0.7217, 0.5335], ["O", 0.6041, 0.1825, 0.718], ["O", 0.2757, 0.5556, 0.6361], ["O", 0.932, 0.7141, 0.0086], ["Ge", 0.0907, 0.0715, 0.7846], ["Ge", 0.6839, 0.4966, 0.4688], ["O", 0.5851, 0.6757, 0.9807], ["O", 0.724, 0.1367, 0.8078], ["O", 0.6239, 0.1134, 0.4356], ["O", 0.6356, 0.4402, 0.5931], ["N", 0.2185, 0.2542, 0.4703], ["Ge", 0.0507, 0.8322, 0.903], ["Ge", 0.7763, 0.9594, 0.6099], ["Ge", 0.8602, 0.154, 0.6307], ["O", 0.7439, 0.0673, 0.9047], ["O", 0.8602, 0.3551, 0.9916], ["Ge", 0.0332, 0.793, 0.5913], ["O", 0.3567, 0.0503, 0.7122], ["N", 0.3598, 0.2583, 0.555], ["Ge", 0.079, 0.5881, 0.8621], ["O", 0.9653, 0.253, 0.6104], ["O", 0.1927, 0.2057, 0.6644], ["O", 0.5907, 0.2391, 0.869], ["N", 0.687, 0.942, 0.5656], ["O", 0.9289, 0.9414, 0.8955], ["Ge", 0.9742, 0.4521, 0.7001], ["Ge", 0.8798, 0.071, 0.9348], ["O", 0.8465, 0.9686, 0.974], ["Ge", 0.3352, 0.124, 0.664], ["O", 0.0601, 0.6381, 0.5816], ["Ge", 0.5639, 0.8405, 0.6622], ["O", 0.9863, 0.6934, 0.8895], ["Ge", 0.0644, 0.1837, 0.698], ["Ge", 0.3624, 0.1284, 0.7598], ["O", 0.7888, 0.3769, 0.8], ["N", 0.6528, 0.9773, 0.6566], ["O", 0.231, 0.8732, 0.4689], ["N", 0.2382, 0.1312, 0.8004], ["N", 0.7215, 0.24, 0.6401], ["O", 0.5947, 0.4627, 0.671], ["O", 0.815, 0.54, 0.6207], ["Ge", 0.3924, 0.4041, 0.7774], ["O", 0.1216, 0.6693, 0.8171], ["O", 0.151, 0.6398, 0.9839], ["Ge", 0.7378, 0.519, 0.5596], ["O", 0.1388, 0.6024, 0.4486], ["O", 0.0519, 0.3275, 0.721], ["O", 0.5535, 0.5471, 0.4447], ["La", 0.469, 0.5717, 0.6211], ["La", 0.2016, 0.4853, 0.5069], ["Ge", 0.8075, 0.6939, 0.6383], ["O", 0.3109, 0.8497, 0.7937], ["Ge", 0.337, 0.869, 0.9029], ["O", 0.0538, 0.869, 0.5439], ["O", 0.3488, 0.2265, 0.8812], ["La", 0.148, 0.2137, 0.5879], ["O", 0.6137, 0.3326, 0.9416], ["O", 0.1566, 0.8245, 0.625], ["Ge", 0.8458, 0.2379, 0.8159], ["N", 0.7571, 0.3404, 0.462], ["O", 0.5383, 0.7161, 0.5576], ["O", 0.5275, 0.3247, 0.7991], ["Ge", 0.5311, 0.6673, 0.7502], ["O", 0.7815, 0.6231, 0.4585], ["O", 0.2815, 0.0305, 0.622], ["O", 0.0627, 0.9225, 0.8016], ["O", 0.2122, 0.5409, 0.8863], ["O", 0.4648, 0.4638, 0.8904], ["O", 0.8389, 0.718, 0.6907], ["Ge", 0.5742, 0.1785, 0.8182], ["O", 0.5128, 0.7576, 0.7058], ["O", 0.8383, 0.7638, 0.7793], ["O", 0.4485, 0.9135, 0.8664], ["N", 0.4501, 0.5275, 0.7501], ["O", 0.4126, 0.8495, 0.9891], ["O", 0.3622, 0.4032, 0.4353], ["Ge", 0.2475, 0.2518, 0.8385], ["O", 0.3382, 0.4867, 0.9599], ["N", 0.301, 0.9921, 0.9397], ["N", 0.4799, 0.0608, 0.7947], ["O", 0.454, 0.9104, 0.4359], ["Ge", 0.487, 0.3048, 0.9045], ["O", 0.6469, 0.722, 0.6365], ["O", 0.6673, 0.8121, 0.4893], ["O", 0.8231, 0.4118, 0.69], ["Ge", 0.0885, 0.1488, 0.485], ["O", 0.3344, 0.5851, 0.5498], ["O", 0.8732, 0.8459, 0.4434], ["N", 0.1923, 0.0796, 0.5245], ["Ge", 0.8349, 0.6577, 0.7393], ["O", 0.1146, 0.2369, 0.8664], ["Ge", 0.7617, 0.9205, 0.8865], ["Ge", 0.7201, 0.409, 0.6424], ["Ge", 0.2987, 0.8771, 0.6084], ["Ge", 0.1357, 0.5321, 0.6141], ["O", 0.9554, 0.5533, 0.7421], ["Ge", 0.2649, 0.1611, 0.9354], ["Ge", 0.5074, 0.2047, 0.5785], ["O", 0.4361, 0.2195, 0.9505], ["O", 0.7206, 0.6411, 0.8485], ["Ge", 0.3258, 0.1779, 0.509], ["N", 0.4651, 0.1908, 0.64], ["O", 0.0403, 0.5159, 0.6574], ["O", 0.7265, 0.8999, 0.8366], ["O", 0.6902, 0.821, 0.9206], ["N", 0.1897, 0.8573, 0.8749], ["O", 0.865, 0.2658, 0.87], ["N", 0.3165, 0.8563, 0.5528], ["Ge", 0.676, 0.7985, 0.5435], ["O", 0.9705, 0.17, 0.7937], ["O", 0.9849, 0.4567, 0.4703], ["Ge", 0.0057, 0.3182, 0.8944], ["O", 0.0665, 0.845, 0.9552], ["O", 0.0453, 0.4023, 0.94], ["O", 0.6471, 0.1232, 0.9852], ["O", 0.6856, 0.6008, 0.75], ["N", 0.978, 0.1947, 0.9394], ["O", 0.4402, 0.0999, 0.4833], ["N", 0.9974, 0.0387, 0.4659], ["O", 0.776, 0.6751, 0.5563], ["Ge", 0.455, 0.8999, 0.812], ["Ge", 0.7099, 0.7561, 0.8124], ["N", 0.8891, 0.8229, 0.6168], ["O", 0.3631, 0.2818, 0.7425], ["La", 0.7319, 0.4512, 0.8696], ["O", 0.3884, 0.7152, 0.9142], ["O", 0.9981, 0.2507, 0.5158], ["O", 0.9309, 0.1225, 0.6798], ["O", 0.4236, 0.8116, 0.6337], ["O", 0.2823, 0.3944, 0.8169], ["La", 0.6502, 0.376, 0.7365], ["Ge", 0.6918, 0.679, 0.9416], ["Ge", 0.1746, 0.8215, 0.82], ["N", 0.7718, 0.5445, 0.9422], ["Ge", 0.6074, 0.1433, 0.6666], ["O", 0.6327, 0.5002, 0.5186], ["O", 0.1455, 0.4197, 0.5758], ["N", 0.5548, 0.7771, 0.7928], ["Ge", 0.889, 0.3549, 0.4975], ["O", 0.3969, 0.7119, 0.4799], ["O", 0.9842, 0.4604, 0.8615], ["O", 0.8605, 0.4274, 0.5441]]}, "structure_after_r2scan": {"lattice_angstrom": [[10.99, 0.0, 0.0], [0.0, 10.99, 0.0], [0.0, 0.0, 32.588]], "sites_fractional": [["Si", 0.9524, 0.9659, 0.4261], ["Si", 0.2613, 0.2962, 0.4197], ["Si", 0.0175, 0.5417, 0.4266], ["Si", 0.3453, 0.8102, 0.4447], ["Si", 0.4803, 0.0627, 0.4364], ["Si", 0.7113, 0.2372, 0.4226], ["Si", 0.4614, 0.4932, 0.4098], ["Si", 0.7397, 0.7779, 0.4497], ["Ge", 0.1042, 0.3891, 0.3808], ["Si", 0.3664, 0.1428, 0.3816], ["Ge", 0.1057, 0.8782, 0.3804], ["Si", 0.3577, 0.661, 0.3831], ["Ge", 0.6101, 0.3714, 0.3747], ["Si", 0.8629, 0.123, 0.3821], ["Ge", 0.6801, 0.8054, 0.3801], ["Si", 0.866, 0.6421, 0.3777], ["Si", 0.9937, 0.2454, 0.3389], ["Ge", 0.2486, 0.001, 0.3401], ["Si", 0.9997, 0.7467, 0.3351], ["Ge", 0.2472, 0.5099, 0.3391], ["Si", 0.4926, 0.2428, 0.3345], ["Ge", 0.7457, 0.991, 0.3395], ["Si", 0.5033, 0.7476, 0.339], ["Ge", 0.7527, 0.4995, 0.337], ["Si", 0.1236, 0.1264, 0.2951], ["Si", 0.3764, 0.3736, 0.2951], ["Si", 0.1236, 0.6264, 0.2951], ["Si", 0.3764, 0.8736, 0.2951], ["Si", 0.6236, 0.1264, 0.2951], ["Si", 0.8764, 0.3736, 0.2951], ["Si", 0.6236, 0.6264, 0.2951], ["Si", 0.8764, 0.8736, 0.2951], ["Si", 0.9986, 0.0014, 0.2539], ["Si", 0.2514, 0.2486, 0.2539], ["Si", 0.9986, 0.5014, 0.2539], ["Si", 0.2514, 0.7486, 0.2539], ["Si", 0.4986, 0.0014, 0.2539], ["Si", 0.7514, 0.2486, 0.2539], ["Si", 0.4986, 0.5014, 0.2539], ["Si", 0.7514, 0.7486, 0.2539], ["Ge", 0.1236, 0.3736, 0.2117], ["Si", 0.3764, 0.1264, 0.2117], ["Ge", 0.1236, 0.8736, 0.2117], ["Si", 0.3764, 0.6264, 0.2117], ["Ge", 0.6236, 0.3736, 0.2117], ["Si", 0.8764, 0.1264, 0.2117], ["Ge", 0.6236, 0.8736, 0.2117], ["Si", 0.8764, 0.6264, 0.2117], ["Si", 0.9986, 0.2486, 0.1686], ["Ge", 0.2514, 0.0014, 0.1686], ["Si", 0.9986, 0.7486, 0.1686], ["Ge", 0.2514, 0.5014, 0.1686], ["Si", 0.4986, 0.2486, 0.1686], ["Ge", 0.7514, 0.0014, 0.1686], ["Si", 0.4986, 0.7486, 0.1686], ["Ge", 0.7514, 0.5014, 0.1686], ["Si", 0.1236, 0.1264, 0.1265], ["Si", 0.3764, 0.3736, 0.1265], ["Si", 0.1236, 0.6264, 0.1265], ["Si", 0.3764, 0.8736, 0.1265], ["Si", 0.6236, 0.1264, 0.1265], ["Si", 0.8764, 0.3736, 0.1265], ["Si", 0.6236, 0.6264, 0.1265], ["Si", 0.8764, 0.8736, 0.1265], ["Si", 0.9984, 0.0045, 0.085], ["Si", 0.2529, 0.2429, 0.081], ["Si", 0.0031, 0.498, 0.0823], ["Si", 0.2501, 0.7532, 0.0879], ["Si", 0.4957, 0.0057, 0.0862], ["Si", 0.7502, 0.2533, 0.0846], ["Si", 0.5017, 0.4949, 0.0855], ["Si", 0.7534, 0.7473, 0.0867], ["Ge", 0.1217, 0.3658, 0.0351], ["Si", 0.4011, 0.14, 0.0393], ["Ge", 0.1417, 0.8881, 0.0445], ["Si", 0.38, 0.6297, 0.0504], ["Ge", 0.618, 0.3738, 0.038], ["Si", 0.9009, 0.1549, 0.0453], ["Ge", 0.6311, 0.8814, 0.0479], ["Si", 0.8725, 0.6258, 0.0428], ["Si", 0.99, 0.312, 0.9768], ["Ge", 0.3042, 0.9781, 0.9994], ["Si", 0.0651, 0.7593, 0.9949], ["Ge", 0.2466, 0.5293, 0.0042], ["Si", 0.5639, 0.2502, 0.9802], ["Ge", 0.7497, 0.0371, 0.0143], ["Si", 0.4943, 0.7615, 0.012], ["Ge", 0.7652, 0.4913, 0.9981], ["O", 0.106, 0.0784, 0.7322], ["Ge", 0.1867, 0.918, 0.5192], ["Ge", 0.3427, 0.5666, 0.9122], ["Ge", 0.3938, 0.7272, 0.5335], ["O", 0.597, 0.19, 0.7174], ["O", 0.2693, 0.5671, 0.6351], ["O", 0.9275, 0.7189, 0.0071], ["Ge", 0.0822, 0.0785, 0.7854], ["Ge", 0.6814, 0.5033, 0.4687], ["O", 0.5664, 0.6779, 0.978], ["O", 0.716, 0.1422, 0.8072], ["O", 0.6202, 0.1202, 0.4347], ["O", 0.6334, 0.4466, 0.5927], ["N", 0.2169, 0.2582, 0.4695], ["Ge", 0.043, 0.8367, 0.9035], ["Ge", 0.7665, 0.9638, 0.6103], ["Ge", 0.8513, 0.1568, 0.6308], ["O", 0.7396, 0.0759, 0.9034], ["O", 0.854, 0.3594, 0.9873], ["Ge", 0.0241, 0.798, 0.5903], ["O", 0.3498, 0.052, 0.7117], ["N", 0.3559, 0.2595, 0.5544], ["Ge", 0.0742, 0.5919, 0.8621], ["O", 0.9534, 0.2443, 0.6043], ["O", 0.1852, 0.2108, 0.6638], ["O", 0.5824, 0.2468, 0.8676], ["N", 0.6857, 0.9496, 0.5641], ["O", 0.9205, 0.9435, 0.8951], ["Ge", 0.967, 0.46, 0.6999], ["Ge", 0.8713, 0.0788, 0.9356], ["O", 0.8373, 0.97, 0.9725], ["Ge", 0.3276, 0.1291, 0.6643], ["O", 0.0526, 0.6429, 0.581], ["Ge", 0.5537, 0.8459, 0.6629], ["O", 0.9815, 0.6962, 0.8898], ["Ge", 0.0594, 0.1916, 0.6987], ["Ge", 0.3526, 0.1308, 0.7596], ["O", 0.7785, 0.3821, 0.8007], ["N", 0.6428, 0.9824, 0.6561], ["O", 0.2261, 0.8746, 0.4677], ["N", 0.2317, 0.1339, 0.8007], ["N", 0.7135, 0.2437, 0.6388], ["O", 0.5886, 0.4652, 0.6709], ["O", 0.8084, 0.5494, 0.621], ["Ge", 0.3823, 0.4047, 0.7758], ["O", 0.1124, 0.6755, 0.8169], ["O", 0.1487, 0.6445, 0.9823], ["Ge", 0.7351, 0.5278, 0.5596], ["O", 0.1361, 0.6054, 0.4472], ["O", 0.0469, 0.3366, 0.7203], ["O", 0.5492, 0.5477, 0.4449], ["La", 0.4635, 0.5747, 0.623], ["La", 0.1917, 0.4921, 0.5069], ["Ge", 0.8016, 0.7018, 0.6398], ["O", 0.3017, 0.853, 0.7934], ["Ge", 0.3282, 0.876, 0.9033], ["O", 0.0471, 0.8712, 0.5421], ["O", 0.3419, 0.2325, 0.8819], ["La", 0.1437, 0.2167, 0.5873], ["O", 0.6116, 0.3389, 0.9399], ["O", 0.1469, 0.8335, 0.6238], ["Ge", 0.8371, 0.2437, 0.8166], ["N", 0.7533, 0.3459, 0.4616], ["O", 0.5347, 0.7226, 0.5577], ["O", 0.5157, 0.323, 0.7963], ["Ge", 0.5203, 0.6711, 0.7502], ["O", 0.775, 0.6318, 0.4576], ["O", 0.2767, 0.0354, 0.6218], ["O", 0.0545, 0.9281, 0.8008], ["O", 0.2109, 0.5443, 0.8837], ["O", 0.4588, 0.4695, 0.8898], ["O", 0.8342, 0.7296, 0.6917], ["Ge", 0.5655, 0.1813, 0.8179], ["O", 0.4996, 0.7628, 0.7059], ["O", 0.8259, 0.7648, 0.7816], ["O", 0.4388, 0.9207, 0.866], ["N", 0.4449, 0.5282, 0.7496], ["O", 0.3979, 0.8484, 0.9893], ["O", 0.3621, 0.4027, 0.433], ["Ge", 0.2421, 0.2549, 0.8389], ["O", 0.3322, 0.4905, 0.9589], ["N", 0.2957, 0.9979, 0.9405], ["N", 0.4722, 0.0634, 0.7937], ["O", 0.4489, 0.9152, 0.434], ["Ge", 0.4816, 0.3116, 0.9046], ["O", 0.6406, 0.7294, 0.6376], ["O", 0.6602, 0.8213, 0.4885], ["O", 0.8187, 0.4129, 0.6883], ["Ge", 0.0854, 0.1557, 0.4839], ["O", 0.3271, 0.5912, 0.5485], ["O", 0.8681, 0.8526, 0.4433], ["N", 0.1878, 0.0829, 0.5228], ["Ge", 0.8248, 0.6658, 0.7401], ["O", 0.1065, 0.2369, 0.8648], ["Ge", 0.7546, 0.9267, 0.8873], ["Ge", 0.7138, 0.4135, 0.6421], ["Ge", 0.2911, 0.8818, 0.6079], ["Ge", 0.1289, 0.5395, 0.614], ["O", 0.9428, 0.5587, 0.7418], ["Ge", 0.2652, 0.1668, 0.9379], ["Ge", 0.4996, 0.2043, 0.5788], ["O", 0.4351, 0.2259, 0.9505], ["O", 0.7061, 0.642, 0.8496], ["Ge", 0.3232, 0.1807, 0.5082], ["N", 0.4573, 0.1958, 0.6399], ["O", 0.0344, 0.5248, 0.6575], ["O", 0.7125, 0.904, 0.8378], ["O", 0.676, 0.8278, 0.9199], ["N", 0.1809, 0.8644, 0.875], ["O", 0.8604, 0.2703, 0.8702], ["N", 0.3103, 0.8609, 0.5522], ["Ge", 0.6718, 0.8051, 0.5427], ["O", 0.9598, 0.1768, 0.7921], ["O", 0.9788, 0.4637, 0.4692], ["Ge", 0.0031, 0.32, 0.8945], ["O", 0.063, 0.8505, 0.9554], ["O", 0.0446, 0.4046, 0.9394], ["O", 0.6491, 0.13, 0.9825], ["O", 0.6751, 0.6071, 0.747], ["N", 0.9769, 0.1972, 0.9389], ["O", 0.4366, 0.1016, 0.4823], ["N", 0.9904, 0.0463, 0.466], ["O", 0.7736, 0.6833, 0.5549], ["Ge", 0.4455, 0.9039, 0.812], ["Ge", 0.697, 0.7592, 0.8146], ["N", 0.8812, 0.829, 0.6166], ["O", 0.3479, 0.2831, 0.7411], ["La", 0.7288, 0.4559, 0.8751], ["O", 0.3808, 0.722, 0.9125], ["O", 0.9986, 0.2608, 0.5145], ["O", 0.9283, 0.1301, 0.6786], ["O", 0.4155, 0.815, 0.6333], ["O", 0.2744, 0.3964, 0.8158], ["La", 0.6477, 0.3816, 0.738], ["Ge", 0.6847, 0.6893, 0.9435], ["Ge", 0.1656, 0.8274, 0.8204], ["N", 0.768, 0.5567, 0.9434], ["Ge", 0.5996, 0.1492, 0.6664], ["O", 0.6309, 0.5086, 0.5184], ["O", 0.1408, 0.4235, 0.5772], ["N", 0.5446, 0.7801, 0.7928], ["Ge", 0.8851, 0.3612, 0.4973], ["O", 0.397, 0.7184, 0.4798], ["O", 0.9819, 0.4625, 0.8613], ["O", 0.8581, 0.437, 0.5433]]}, "definitions": "The barrier for holes is the channel's valence edge less the insulator's, and that for electrons is the insulator's conduction edge less the channel's. By our own rule, the glass's valence edge passes over one filled level for every 20 anions, which in oxides usually puts it 0.2 to 0.7 eV under the highest, and with nitrogen can put it further. Its conduction edge passes over up to as many empty levels that are spread over fewer than ten atoms.", "notes_on_the_results": {"why_null": "Most of this design's stacks have no gap, so charge can cross their interfaces and pin the line-up. The mean barriers are left null, as are those of each stack with no gap."}, "run_times": ["r²SCAN and HSE06 on the channel's crystal in our DFT code (8 atoms): 120 s on 16 vCPUs (Intel Xeon).", "melt, quench and vibrations of the glass with PET-MAD, 6 runs (111 atoms): 2,369 to 2,764 s each on 4 vCPUs (AMD EPYC).", "r²SCAN relaxation of the glass in our DFT code, 6 runs (111 atoms): 261 to 869 s each on 16 vCPUs (AMD EPYC, Intel Xeon).", "levels of the glass in our DFT code, once with HSE06 and twice with dielectric-dependent PBE0, 6 runs (111 atoms): 520 to 758 s each on 16 vCPUs (AMD EPYC, Intel Xeon).", "melt and quench of the insulator on the channel with PET-MAD, 10 runs (233 atoms): 593 to 1,568 s each on 16 vCPUs (AMD EPYC, Intel Xeon).", "r²SCAN relaxation of the stack in our DFT code, 10 runs (233 atoms): 239 to 787 s each on 16 vCPUs (AMD EPYC, Intel Xeon)."]}